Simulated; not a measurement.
{"step": "Rh(CH2CHCH2)(CO)2* → Rh(CH2CCH2)(CO)2* + H*", "covered_by": "Si*, 20 in the cell, or 12.6 a nm²", "face": "MnP-type RhSi(011)", "about": "Part of a network of reactions for the thermal atomic layer deposition of RhSi on itself. The slab was cut from the crystal at rev-vdW-DF2's lattice (a = 5.570, b = 3.107, c = 6.393 Å), and is 7.0 Å thick, with its lowest 50% of atoms held and Si outermost. In rev-vdW-DF2 it had the lowest surface energy of 38 endings of 9 low-index faces that aren't polar, each in its smallest cell, at chemical potentials midway between those of the film's equilibria with its two neighbouring solids. In rev-vdW-DF2's tests of this slab with Cl, CO and an adatom, a finer k-mesh than the energies' moved an energy of adsorption by up to 0.02 eV (1.2%), and more held layers by 0.05 eV (3.8%), where the percentages are of those energies' mean size. The film is taken to be this form of the crystal, though it may grow in another, or be amorphous.", "method": "Plane-wave PAW DFT in our DFT code. rev-vdW-DF2 made the structures and vibrations, from starts that learned potentials proposed, and r²SCAN+rVV10, optB88-vdW and RPBE are single points on those structures. optB88-vdW is close kin to rev-vdW-DF2, so their agreement shows little. RPBE has no dispersion, so it binds large fragments too weakly, to the slab and to each other. A star marks what is adsorbed. Energies are electronic, with no zero-point energy unless they say so. PET-MAD ran with D3 dispersion. The slab is Rh48Si48, with its lowest 48 atoms held, in a cell of 1.58 nm² by 27.5 Å, with a dipole correction. Its k-mesh is 2×2 shifted for structures and 2×2 shifted for energies, which are extrapolated from a Gaussian smearing of 0.2 eV. Each energy had a search for lower electronic states. rev-vdW-DF2's also tested for a magnet, and the other methods have spin only where it found one. In a bond or a structure the slab's atoms are marked (s) and the layer's (l), and z is from the slab's highest atom under the layer alone. Atoms count as bonded within 1.22 times the sum of their covalent radii plus 0.1 Å, and hollows of different stacking aren't told apart. Wavenumbers are with the slab held still, so by the reduced mass the stretch of a bond to one of its atoms is too low, by up to about half where that atom is much the lighter. The layer is held still too, so the stretch of a heavy atom's bond to one of its light atoms can be several times too low. The layer serves as the surface. Its atoms stay near their places in the lowest arrangement found in which all touch the slab, and none of the slab's moves by over about 1.8 Å. Each energy is taken against that layer alone. Whatever the equation names is added to the whole layer. Whether such a layer would form, or last at a process's temperature, isn't tested here. Each reactant and product is at its lowest found, in a cell of its own with the whole layer.", "the_layer_alone_in_rev-vdW-DF2": {"copies_by_their_bonds": {"Si to 2 Rh and 1 Si": 8, "Si to 1 Rh and 1 Si": 7, "Si to 1 Si": 3, "Si to 2 Rh": 1, "Si to 1 Rh and 2 Si": 1}, "contacts_of_bonding_length_between_copies": {"Si–Si": 27}}, "search": "The learned potential PET-MAD began 18 scans and 40 guesses with the bonds half made, and refined the lowest. DFT tried 2 of its lowest paths, and a lower one may exist. Moves between sites are taken to be faster than the step.", "known_errors": ["Against 15 barriers of small molecules on Ru, Rh, Ir and NiAl, derived from measurements (three are those of functionals that match molecular beams, one of them RPBE), the mean absolute error was 0.41 eV (46% of the mean size) in rev-vdW-DF2, 0.50 (55%) in r²SCAN+rVV10, 0.35 (39%) in optB88-vdW and 0.16 (18%) in RPBE. On average rev-vdW-DF2 put the 7 from the gas 0.56 eV (77%) too low, the 5 splittings on the surface 0.29 eV (31%) too low and the 3 recombinations 0.28 eV (22%) too high. In rev-vdW-DF2, 29 differences between them of over 0.2 eV (0.87 on average) were 58% off, and 86% had the right sign. So rev-vdW-DF2 missed our pass mark (0.2 eV and 25%, with differences under 50% off and 85% right in sign). RPBE met it. Trends between faces are barely tested. No measured case had a halogen, a precursor or a large ligand, or was on Mo or a silicide.", "In all 26 whole reactions that were checked against tabulated enthalpies (of metal halides, carbonyls and RuO₄), all four methods put the way from the gaseous precursor to the film too far uphill, by a mean 1.6 to 1.9 eV a molecule (47% to 57% of the mean size). Their spread doesn't show this error, and how it's shared among the steps is unknown.", "That check is of clean faces. Among spectators only two values were checked, water's binding among O on Ru and CO's barrier to burning among O on Rh (with 0.44 of a layer, against the measured 0.5), and the mean absolute error was 0.18 eV (20% of the mean size) in rev-vdW-DF2, 0.33 (37%) in r²SCAN+rVV10, 0.18 (21%) in optB88-vdW and 0.27 (30%) in RPBE. These are too few for a pass.", "A lower arrangement may exist. A fragment that is no step's reactant has seldom had such a start.", "Of 161 random states and tops on covered faces, a search twice as long from another seed found one lower by over 0.1 eV for 29 (18%), by 1.12 eV at most, and only a higher one for 25. It found one for 1 of the 2 that had none.", "In 14 random cases with no spin in the narrower cells, VASP's r²SCAN+rVV10 gave the saddles' heights over their two ends within 0.008 eV of this program's on average (1.0% of their mean size), and 0.04 eV at worst."], "outcome": "The top is a saddle that was converged on DFT's forces, with a negative curvature along its mode. DFT relaxations from its two sides gave the structures before and after it. Those could stop at 0.05 eV/Å, so either may be a shelf and no true minimum.", "top_above_the_reactants_eV": {"covered": {"rev-vdW-DF2": 2.0, "r²SCAN+rVV10": 2.02, "optB88-vdW": 1.97, "RPBE": 2.12, "range": "0.15 eV, 7% of their mean size (0.05 eV without RPBE)"}, "clean": {"rev-vdW-DF2": 1.81, "r²SCAN+rVV10": 1.97, "optB88-vdW": 1.81, "RPBE": 1.72}}, "top_above_the_free_molecule_eV": {"covered": {"rev-vdW-DF2": 0.08, "r²SCAN+rVV10": -0.13, "optB88-vdW": 0.02, "RPBE": 1.51, "range": "1.64 eV, 377% of their mean size (0.21 eV without RPBE)", "signs": "differ"}, "clean": {"rev-vdW-DF2": -1.02, "r²SCAN+rVV10": -1.18, "optB88-vdW": -0.92, "RPBE": 0.68}}, "rise_of_the_top_from_the_clean_face_eV": {"rev-vdW-DF2": 1.1, "r²SCAN+rVV10": 1.06, "optB88-vdW": 0.94, "RPBE": 0.83, "range": "0.27 eV, 27% of their mean size (0.16 eV without RPBE)", "signs": "agree"}, "rates": {"about": "By transition-state theory, at kT/h over the highest in free energy of the top and the two sides, with no tunnelling, diffusion or count of equivalent paths. Where two fragments meet, a constant is per site, and is to be multiplied by both coverages. The adsorbate's atoms vibrate harmonically on a rigid slab, with imaginary modes and those under 50 cm⁻¹ raised to that, which understates the entropy of what is loosely bound. They leave out the layer's own vibrations and the entropy of its arrangements. The products apart have no energy here, so no rise to them is counted.", "°C": [200, 300, 400], "forward": {"rev-vdW-DF2_zero_point_change_to_the_top_eV": -0.21, "rev-vdW-DF2_prefactor_over_the_top_at_300_°C_per_s": "8.5e+12", "log10_rate_constant_per_s": {"rev-vdW-DF2": [-6.2, -2.7, -0.3], "r²SCAN+rVV10": [-6.4, -3.0, -0.5], "optB88-vdW": [-5.9, -2.5, -0.2], "RPBE": [-7.4, -3.8, -1.2], "range": [1.5, 1.3, 1.0], "range_without_RPBE": [0.5, 0.5, 0.3]}}, "from_the_gas": {"about": "Of an ideal gas that is trapped at every collision, and then either leaves or takes this step, on 15 sites a nm².", "collisions_per_site_and_s_at_10_Pa": [5700.0, 5200.0, 4800.0], "log10_chance_per_collision": {"rev-vdW-DF2": [-4.5, -4.5, -4.5], "r²SCAN+rVV10": [-2.3, -2.7, -2.9], "optB88-vdW": [-3.9, -4.0, -4.0], "RPBE": [-19.7, -17.1, -15.2], "range": [17.4, 14.4, 12.3], "range_without_RPBE": [2.2, 1.8, 1.6]}}}, "in_rev-vdW-DF2": {"apart": {"Rh(CH2CHCH2)(CO)2*": "Rh to 2 Si; C to 1 Si", "H*": "H to 1 Si"}, "along_the_path": {"before": {"eV_against_the_top_on_the_structures_mesh": -1.68, "parting_C5–H6_Å": 1.1, "bonded": "Rh to 2 Si; C to 1 Si"}, "top": {"eV_against_the_top_on_the_structures_mesh": 0.0, "parting_C5–H6_Å": 1.67, "bonded": "Rh to 2 Si; C to 1 Si; H to 1 Si"}, "after": {"eV_against_the_top_on_the_structures_mesh": -0.4, "parting_C5–H6_Å": 2.45, "bonded": "Rh to 2 Si; C to 1 Si; H to 1 Si"}}, "at_the_top": {"bonds_to_the_slab_Å": {"Rh1–Si(l)": [2.39, 2.53], "C2–Si(l)": [1.94], "H6–Si(l)": [1.58]}, "own_bonds_Å": {"Rh1–C5": 2.15, "C2–C5": 1.51, "C5–C7": 1.36, "Rh1–C10": 1.92, "C10–O11": 1.15, "Rh1–C12": 1.94, "C12–O13": 1.15}, "bader_charge_e": -1.29, "bader_charges_e": {"Rh1": 0.15, "C2": -0.61, "C5": -0.19, "C7": -0.09, "C10": 0.97, "O11": -1.11, "C12": 0.99, "O13": -1.11}, "work_function_eV": {"the_layer_alone": 4.66, "with_it": 4.42}, "wavenumbers_cm-1": "621i 43 57 74 80 88 103 138 145 166 176 264 326 335 377 400 416 447 481 505 583 594 658 735 805 878 1013 1062 1133 1287 1339 1360 1500 1986 2018 2895 2944 2986 3063", "structure_Å": "Rh1 0.00 0.00 3.29; C2 3.28 -0.25 3.31; H3 4.19 0.35 3.49; H4 3.25 -1.03 4.10; C5 2.05 0.61 3.43; H6 1.99 1.72 2.18; C7 1.89 1.53 4.43; H8 2.59 1.59 5.27; H9 1.09 2.27 4.41; C10 -1.82 -0.22 3.87; O11 -2.85 -0.43 4.34; C12 0.59 -1.41 4.48; O13 0.87 -2.13 5.33; Si(l) -0.80 1.67 1.57; Si(l) -0.70 -0.83 1.16; Si(l) 3.51 -1.25 1.67; Si(l) 1.52 2.64 0.97"}}, "doubts": ["Some of these results are doubtful; see the notes after them."], "notes_on_the_results": {"doubts": ["In rev-vdW-DF2 1 of 5 starts of Rh(CH2CHCH2)(CO)2* didn't stay as they were. The lowest of those became Rh(CO)2* + CH2CHCH2*, 0.10 eV above the given state, which may be short-lived."]}, "run_times": ["a search for a fragment's layers with the learned potential PET-MAD (132 atoms): 6,828 s on 16 vCPUs (AMD EPYC).", "anneals by molecular dynamics, and relaxations with a learned potential, and not DFT (116 atoms): 104 s on one shared H100.", "relaxations with a learned potential, and not DFT (116 atoms): 1 s on one shared H100.", "rev-vdW-DF2 relaxation of a slab in our DFT code, 5 runs (116 atoms): 104 to 206 s each on 16 vCPUs (AMD EPYC, Intel Xeon).", "rev-vdW-DF2 single point on a slab in our DFT code, with a search for lower electronic states, 4 runs (116 to 129 atoms): 54 to 950 s each on 16 vCPUs (AMD EPYC, Intel Xeon).", "a search for a fragment's poses with the learned potential PET-MAD (129 atoms): 1,900 s on 16 vCPUs (AMD EPYC).", "a search for a step's saddles with the learned potential PET-MAD (129 atoms): 3,143 s on 16 vCPUs (Intel Xeon).", "rev-vdW-DF2 search for a saddle and its ends in our DFT code, with the learned potential PET-MAD choosing the steps (129 atoms): 1,921 s on 16 vCPUs (Intel Xeon).", "r²SCAN+rVV10 single point on a slab in our DFT code, with a search for lower electronic states, 2 runs (116 to 129 atoms): 153 to 224 s each on 16 vCPUs (AMD EPYC).", "optB88-vdW single point on a slab in our DFT code, with a search for lower electronic states, 2 runs (116 to 129 atoms): 109 to 155 s each on 16 vCPUs (Intel Xeon).", "RPBE single point on a slab in our DFT code, with a search for lower electronic states, 2 runs (116 to 129 atoms): 56 to 81 s each on 16 vCPUs (Intel Xeon).", "rev-vdW-DF2 force constants of an adsorbate by finite differences in our DFT code, 3 runs (129 atoms): 917 to 1,425 s each on 16 vCPUs (Intel Xeon)."]}